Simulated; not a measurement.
{"formula": "Ba4Nb2O9", "space_group": "P6_3/m", "property": "elastic stiffness", "method": {"name": "r²SCAN, from the stresses under strains of about 1% with the atoms relaxed, at 0 K", "program": "dft", "known_error": "In our tests of r²SCAN on semiconductors and insulators without moments, the bulk modulus was typically 6% from the measured one (167 crystals), and the shear modulus 4%, mostly too high (57)."}, "notes": ["The constants are the independent ones, in Voigt's notation, with x along a and y in the plane of a and b.", "The first three moduli are a polycrystal's, as Hill's means of Reuss's and Voigt's bounds, and they give the sound speeds and the Debye temperature. The hydrostatic bulk modulus is a single crystal's, in the limit of zero pressure. The minimum conductivity is Cahill's estimate of what vibrations alone would carry in the same solid fully disordered, at high temperature, and isn't the crystal's.", "An elastically stable crystal can still have unstable vibrations.", "The remaining notes are on the crystal's structure and ground state.", "In a wide-gap oxide of Ti, V, Nb, Ta, Mo or W, the gap in r²SCAN is typically 0 to 15% below the measured edge of absorption, by our tests."], "structure": {"cell": {"a": 6.09, "c": 16.548}, "sites": [["Ba", "2a", 0, 0, 0.25], ["Ba", "2b", 0, 0, 0], ["Ba", "4f", "1/3", "2/3", 0.1352], ["Nb", "4f", "1/3", "2/3", 0.6591], ["O", "6h", 0.4731, 0.0431, 0.25], ["O", "12i", 0.1102, 0.3554, 0.6088]], "relaxed_in": "r²SCAN", "starting_structure": "a calculated one from the Materials Project"}, "values": {"bulk_modulus_GPa": 81.1, "shear_modulus_GPa": 33.5, "young_modulus_GPa": 88.2, "poisson_ratio": 0.32, "elastically_stable": true, "elastic_constants_GPa": {"C11": 140, "C12": 68.8, "C13": 55.9, "C33": 103, "C44": 32.8}, "density_g_per_cm3": 5.49, "hydrostatic_bulk_modulus_GPa": 79.7, "bulk_modulus_bounds_GPa": [79.7, 82.6], "shear_modulus_bounds_GPa": [33.3, 33.6], "universal_anisotropy_index": 0.09, "bulk_over_shear_modulus": 2.43, "young_moduli_along_x_y_z_GPa": [95.7, 95.7, 72.9], "linear_compressibilities_along_x_y_z_per_TPa": [3.09, 3.09, 6.36], "longitudinal_sound_speed_km_per_s": 4.78, "transverse_sound_speed_km_per_s": 2.47, "mean_sound_speed_km_per_s": 2.76, "debye_temperature_K": 316, "minimum_lattice_thermal_conductivity_W_per_m_K": 0.8}, "ground_state": {"method": "r²SCAN", "program": "dft", "energy_above_hull_meV_per_atom": 0, "magnetic_order": "none"}, "run_times": {"this_property": ["r²SCAN relaxation in a fixed cell for the elastic constants, 5 runs (30 atoms, 50 k-points): from 15 s (3 steps) to 2.9 min (7 steps) on 16 vCPUs, summing to 7.9 min."]}}